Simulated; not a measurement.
{"formula": "CsKCa2As2", "space_group": "P4mm", "property": "refractive index and optical absorption", "method": {"name": "r²SCAN+rVV10 by independent particles, moved to HSE06's gap, without excitons, local fields, phonons or spin–orbit coupling", "program": "dft", "known_error": "In our tests on 54 crystals with direct gaps over 1.2 eV, it missed the refractive index measured below the gap by 3% on average, while Abbe numbers were about a quarter too high, and absorption near the edge was often only half the measured."}, "notes": ["The onsets share the error of HSE06's gap. In our tests on 150 semiconductors to which it gave 1 to 4 eV, HSE06 missed the measured gap by 0.3 eV on average, and was up to about 1 eV too narrow in ionic ones.", "The remaining notes are on the crystal's structure and ground state.", "The gap in r²SCAN+rVV10 is typically 20 to 30% too narrow, by our tests."], "structure": {"cell": {"a": 5.12, "c": 7.951}, "sites": [["Cs", "1a", 0, 0, 0], ["K", "1b", 0.5, 0.5, 0.2531], ["Ca", "2c", 0.5, 0, 0.6253], ["As", "1a", 0, 0, 0.4423], ["As", "1b", 0.5, 0.5, 0.8122]], "relaxed_in": "r²SCAN+rVV10", "starting_structure": "a calculated one from the Open Quantum Materials Database"}, "values": {"refractive_index_at_long_wavelengths": 2.39, "electronic_permittivity": 5.7, "refractive_index_at_589_nm": 2.73, "refractive_index_at_589_nm_by_polarisation": {"across c": 2.73, "along c": 2.72}, "birefringence_at_long_wavelengths": 0.009, "birefringence_at_589_nm": 0.006, "abbe_number": null, "onset_of_direct_absorption_at_1_per_μm_eV": 2.43, "onset_above_band_gap_eV": 0.5, "onset_of_direct_absorption_at_10_per_μm_eV": 2.79, "direct_absorption_at_589_nm_per_μm": 0, "efficiency_of_an_ideal_solar_cell_0.5_μm_thick_by_direct_absorption_percent": 11.1}, "ground_state": {"method": "r²SCAN+rVV10", "program": "dft", "energy_above_hull_meV_per_atom": 13, "magnetic_order": "none"}, "notes_on_the_results": {"notes": ["Every transition is moved up by 0.29 eV, which makes the least direct gap 2.26 eV, as in HSE06. The band gap in HSE06 is 1.93 eV, and without phonons nothing is absorbed between the two.", "The transition across r²SCAN+rVV10's least direct gap, at M, is forbidden or nearly so: its Kane energy 2|p|²/m is under 0.01 eV. The first transition at that point whose mean Kane energy is 1 eV or more lies 0.33 eV higher.", "Some polarisation reaches 1 per μm at 2.42 eV, and at 2.56 eV all of them do, a spread of 0.14 eV. By axis, it is first reached at 2.42 eV across c and 2.56 eV along c.", "Up to 9 eV, the mean ε₂, smoothed by 0.1 eV, has peaks of 10 at 3.6 eV, 9.7 at 4.5 eV and 2.7 at 7.1 eV.", "The mean index rises by 0.4604 from 656 to 486 nm, for an Abbe number of 3.8, which doesn't count, since the crystal absorbs at or near those wavelengths.", "Sunlight (AM1.5G) offers 16.1 mA/cm² above the band gap of 1.93 eV, of which a film 500 nm thick on a mirror, with no reflection at its front, absorbs 7.5 by direct transitions. With only the radiative loss of a perfect absorber with that gap, a film's efficiency would be 11.1%. With so indirect a gap a real film also absorbs with a phonon's help, as silicon does, and could be far more efficient."]}, "run_times": {"this_property": ["HSE06 single point with band energies (6 atoms, 75 k-points, bands at 5 k-points): 32 s on 16 vCPUs (Intel Xeon).", "r²SCAN+rVV10 single point with independent-particle optics (6 atoms, 96 k-points, 48-point k-mesh for the optics, 81 bands, k·p interpolation between the k-points): 35 s on 4 vCPUs (Intel Xeon).", "r²SCAN+rVV10 single point with independent-particle optics (6 atoms, 96 k-points, 1 k-point for the optics, 23 empty bands): 23 s on 4 vCPUs (Intel Xeon).", "Together these used 12 vCPU-minutes."]}}